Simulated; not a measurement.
{"property": "capture of carriers at a defect's level", "host": "4H-SiC", "formula": "SiC", "space_group": "P6_3mc", "defect": "F on a site of C next to Ga on a site of Si", "symbol": "F_C–Ga_Si", "level": "(+1/0)", "lies_on": "the hexagonal site of Si and the quasi-cubic site of C", "series": ["Capture at the levels of F_C–Ga_Si in 4H-SiC", "Capture at the (+1/0) level of F_C in 4H-SiC, alone and with a neighbouring defect", "Capture at the (+1/0) level of Ga_Si in 4H-SiC, alone and with a neighbouring defect"], "method": "Every value is calculated by DFT, and not measured, in our plane-wave PAW DFT code. Each is under its method's name: the screened hybrid HSE06; DD-r²SCAN, which is r²SCAN with a share of 1/ε∞ = 0.151 of unscreened exact exchange; the middle-range hybrid HISS; or plain r²SCAN, whose gap is too narrow. The cell has 160 sites, on r²SCAN's lattice, with a shifted 2×2×2 k-mesh and smooth cutoffs centred on 510 eV (HSE06 and HISS) and 570 eV (DD-r²SCAN and r²SCAN). Each charge's start came from a search of many sites, shapes and spins in r²SCAN and HSE06, on an earlier build. HSE06 relaxed those starts. To find two states that a downhill path joins, one charge's structure is then given the other charge and relaxed. Each method relaxed both states at those spins, and followed each along the line through the minima, with closed shells kept unpolarised. Lower electronic states were searched for at both minima's structures, and not at the other points. The points take a looser SCF tolerance than the default, which moved a test's energy by under 0.2 meV. Where the carrier leaves its orbital on the defect, the difference of the two curves is extended as a straight line. Levels have Kumagai and Oba's correction (Phys. Rev. B 89, 195205), and count from that method's own band edges. The ions beyond the cell are added, as a second vibration that a point charge displaces, to the relaxation energies, Huang–Rhys factors, light, barriers and cross-sections. Cross-sections follow Alkauskas, Yan and Van de Walle (Phys. Rev. B 90, 075202), on each method's anharmonic curves. All take HSE06's electron–phonon coupling with the bands within 26 meV of the edge, uncorrected for the cell's charge, and a point charge's Sommerfeld factor at HSE06's harmonic mean mass. That analysis is by our own code. There is no spin–orbit coupling, dispersion term, vibrational entropy or narrowing of the gap by vibrations.", "lab_check": {"result": "This kind missed most of the marks that were set before it was compared with measurements. Only its levels passed. The figures are HSE06's, mostly for Si, Ge and GaN, and no gate oxide or silicon nitride was checked.", "levels": "Passed in HSE06 and DD-r²SCAN, and missed in the other two. 55 of 57 were found, and missed by 0.13 eV on average (10% of the gap), and by up to 0.67. DD-r²SCAN's missed by 0.13, HISS's by 0.18 and r²SCAN's by 0.28. Differences within a host missed by 0.14 eV, which is 90% of their mean size, though those over 0.2 eV had the right sign in 93% of pairs. The only three in oxides (Ga₂O₃ and ZnO) were all about 0.4 eV too shallow (34 to 71% of their depth). HSE06's gaps of GaN and AlN are 8% too narrow, and the other hybrids' 5 to 16% too wide. Oxides' gaps may be further off.", "relaxation_energies": "Missed. 20 were too large by 0.17 eV on average (53% of the measured mean), as an offset and not a factor, and the other hybrids' were larger still. In GaN about 0.07 eV of that comes from how the measured ones are defined. Changes within a host were good to 28%, and those over 0.1 eV had the right sign in 96% of pairs. Ten phonon energies were 37% too low, largely as they leave out the ions beyond the cell.", "light": "Missed. All 16 energies were too low, by 0.45 eV on average (17%; DD-r²SCAN's missed by 12% and HISS's by 11%) and by up to 1.3 in ZnO, though changes over 0.2 eV within a host all had the right sign. Ten widths in GaN were within 11% on average, but their order was unreliable.", "cross_sections": "Missed badly. 30 of 44 got a value. The 16 that release under three times their relaxation energy were off by a median factor of 10, and by up to 10⁵. The other 14 were off by a median factor of about 6,000, and by up to 10¹⁰ or more, nearly all too low, as were all 7 at attractive centres.", "barriers": "Missed. The cross-sections' own had a value for only 11, which missed by 0.02 eV on average, or as much as their size. Of the 16 classical barriers on the curves, 8 were under 0.1 eV, and the rest were 0.12 to 2.3 eV. So a high barrier or a small cross-section here doesn't show that the real capture is slow."}, "known_error": "A random sample, of 69 levels of 25 defects, was repeated in HSE06 in a cell about twice as large, at one k-point. In gaps over 2 eV the levels moved by 0.3% of the gap on average, the relaxation energies by 1.5% of their mean and the barriers by 5% of theirs. In narrower gaps those were 1.3%, 7% and 27%, the last mostly in a few cases. Cross-sections typically moved under twofold, but at worst by over 10⁵ (in Ge). By the later, fuller set of those repeats, about one in nine distances between the minima, and one in seven Huang–Rhys factors, moved by 10% or more. Searching 26 crossings in all coordinates changed their barriers by about 20% of their mean, and lowered 5 by over 0.1 eV. In a small cell, VASP's HSE06 repeated 172 sums of the two relaxation energies to 0.3% of their mean in the wider gaps, and to 0.5% in the narrower. In one more it ended in another electronic state, and was 55% higher. A barrier that rests on an extended curve is rough. Searching 61 defects again, with three times the random moves, found a lower state at 7 of their 183 stable charges (4%).", "definitions": "Q is the mass-weighted distance along the straight line from the higher charge's minimum (x = 0) to the lower's (x = 1). A charge's relaxation energy is its energy at the other's structure above its own minimum. Its phonon energy is from the cell's curvature along Q about that minimum, and its Huang–Rhys factor counts the phonons in its relaxation. A barrier on the curves is the least classical energy at which the two states meet, with the carrier at its band's edge. Tunnelling or a crossing off the line can make a real activation energy far lower, and a repulsive centre's field adds to it. Marcus's is (released − λ)²/4λ, for the mean relaxation energy λ, where the two are within twofold. A capture is inverted if it releases more than the final charge's relaxation energy. Light's energies are vertical ones, between the level and that band's edge. They're given where they lie in the gap and both charges keep the carrier on the defect, and don't show that it glows. A width is at half height, for a Gaussian. It takes one vibration along the line for all those in the cell, and so is narrower than they would give wherever soft and stiff ones both take part. A cross-section is for direct capture by many phonons alone, into one final structure, and is the coefficient over √(3kT/m), with the density-of-states mass. It leaves out capture through excited or hydrogen-like states, other vibrations, Auger capture and light, so a real one can be far larger. The carrier is taken to be in its band, though many oxides trap holes by themselves. A host's atom between the sites, with an empty site beside it, has sometimes just swung aside by about 1 Å, with its bonds whole. A small v is a vacancy.", "notes_with_values_in_HSE06_unless_they_name_another_method": ["Some of these results are doubtful; see the notes after them."], "band_gap_eV": {"HSE06": 3.14, "DD-r²SCAN": 3.5, "HISS": 3.68, "r²SCAN": 2.61}, "level_above_valence_band_eV": {"HSE06": 1.56, "DD-r²SCAN": 1.72, "HISS": 1.95, "r²SCAN": 1.19}, "distance_between_the_minima_u½Å": {"HSE06": 4.6, "DD-r²SCAN": 4.68, "HISS": 4.78, "r²SCAN": 4.54}, "longest_move_of_an_atom_Å": {"HSE06": 0.77, "DD-r²SCAN": 0.8, "HISS": 0.81, "r²SCAN": 0.77}, "part_of_each_relaxation_energy_from_ions_beyond_the_cell_eV": 0.09, "states": [{"charge": 1, "net_spin_μB": 1, "structure_in_HSE06": "One Ga lies on a 4-fold site of Si, with 3 C at 1.93 to 1.95 Å and 1 F at 2.37 Å. One F lies 0.54 Å from a 4-fold site of C, with 2 Si at 1.86 to 1.89 Å and 1 Ga at 2.37 Å. Those two atoms are 2.37 Å apart.", "relaxation_energy_eV": {"HSE06": 1.17, "DD-r²SCAN": 1.18, "HISS": 1.36, "r²SCAN": 1.06}, "phonon_energy_meV": {"HSE06": 29, "DD-r²SCAN": 30, "HISS": 31, "r²SCAN": 28}, "Huang_Rhys_factor": {"HSE06": 39.0, "DD-r²SCAN": 37.0, "HISS": 41.0, "r²SCAN": 35.0}}, {"charge": 0, "net_spin_μB": 0, "structure_in_HSE06": "One Ga lies on a 4-fold site of Si, with 3 C at 1.94 to 1.95 Å and 1 F at 2.08 Å. One F lies 0.81 Å from a 4-fold site of C, with 1 Si at 1.65 Å and 1 Ga at 2.08 Å. Those two atoms are 2.08 Å apart.", "relaxation_energy_eV": {"HSE06": 0.79, "DD-r²SCAN": 0.85, "HISS": 0.88, "r²SCAN": 0.76}, "phonon_energy_meV": {"HSE06": 31, "DD-r²SCAN": 31, "HISS": 32, "r²SCAN": 30}, "Huang_Rhys_factor": {"HSE06": 24.0, "DD-r²SCAN": 25.0, "HISS": 25.0, "r²SCAN": 23.0}}], "electron_capture": {"reaction": "F_C–Ga_Si(+1) + e⁻ → F_C–Ga_Si(0)", "centre": "attractive", "energy_released_eV": {"HSE06": 1.59, "DD-r²SCAN": 1.79, "HISS": 1.73, "r²SCAN": 1.42}, "barrier_on_the_curves_eV": {"HSE06": "not found, as the level stops moving", "DD-r²SCAN": "not found, as the level stops moving", "HISS": "not found, as the level stops moving", "r²SCAN": "not found, as the level stops moving"}, "Marcus's_barrier_eV": {"HSE06": 0.09, "DD-r²SCAN": 0.14, "HISS": 0.08, "r²SCAN": 0.07}, "emitted_light_eV": {"HSE06": 0.8, "DD-r²SCAN": 0.93, "HISS": 0.85, "r²SCAN": 0.66}, "absorbed_light_that_frees_the_carrier_eV": {"HSE06": 2.75, "DD-r²SCAN": 2.97, "HISS": 3.09, "r²SCAN": 2.48}, "no_cross_section": "The curves give none."}, "hole_capture": {"reaction": "F_C–Ga_Si(0) + h⁺ → F_C–Ga_Si(+1)", "centre": "neutral", "energy_released_eV": {"HSE06": 1.56, "DD-r²SCAN": 1.72, "HISS": 1.95, "r²SCAN": 1.19}, "barrier_rests_on_an_extended_curve_in": "HSE06, DD-r²SCAN and r²SCAN", "barrier_on_the_curves_eV": {"HSE06": 0.05, "r²SCAN": 0.01}, "Marcus's_barrier_eV": {"HSE06": 0.09, "DD-r²SCAN": 0.12, "HISS": 0.15, "r²SCAN": 0.02}, "emitted_light_eV": {"HSE06": 0.39, "DD-r²SCAN": 0.53, "HISS": 0.59, "r²SCAN": 0.12}, "its_width_at_0_K_eV": {"HISS": 0.45}, "absorbed_light_that_frees_the_carrier_eV": {"HSE06": 2.34, "DD-r²SCAN": 2.57, "HISS": 2.83, "r²SCAN": 1.95}, "direct_multiphonon_cross_section_at_300_K_cm²": {"HSE06": 3.8e-15, "DD-r²SCAN": 1.3e-15, "HISS": 9.3e-16, "r²SCAN": 1.3e-14}, "its_range_among_the_hybrids_in_decades": 0.6, "in_HSE06": {"coupling_eV_per_u½Å": 0.015, "coupling_taken_at": "F_C–Ga_Si(+1)", "Sommerfeld_factor_at_300_K": 1.0, "coefficient_at_300_K_cm³_per_s": 3.5e-08, "cross_section_cm²": {"150 K": 3.8e-15, "450 K": 3.9e-15}, "its_activation_energy_near_300_K_eV": 0.0}}, "agreement_between_methods": {"the_level_lies": {"in the gap's lower half": "HSE06, DD-r²SCAN and r²SCAN", "in the gap's upper half": "HISS"}, "the_electron's_capture_is": {"inverted": "HSE06, DD-r²SCAN, HISS and r²SCAN"}, "the_hole's_capture_is": {"inverted": "HSE06, DD-r²SCAN, HISS and r²SCAN"}, "range_of_λ_among_the_hybrids_as_percent_of_its_mean": 14}, "atoms_in_HSE06": {"orbital_that_takes_the_carrier": "By Löwdin's projections at x = 0.43 and one k-point, which can make like atoms differ, it has 34% on Si3 (mostly p), 18% on Si1 (mostly p), 6% on Ga1 (mostly p) and 5% on F1 (mostly s), and 8% on the half of the atoms that is furthest from the defect.", "bonds_and_near_distances_that_change_most_Å_from_+1_to_0": ["Si1–F1 1.861 → 2.468", "Ga1–F1 2.366 → 2.077", "Si2–F1 1.888 → 1.647", "Si1–C4 1.829 → 1.964", "Si3–C6 1.849 → 1.962", "Si4–C5 1.931 → 1.866"], "columns": "atom | place at x = 0, in Å from the defect's middle | move to x = 1, in Å | moments at x = 0 and 1, in μB | Bader charges likewise", "nearest_atoms": ["Ga1 | -0.79 0.71 0.52 | -0.02 -0.01 0.00 | 0.05 0.00 | 1.31 1.38", "F1 | 0.79 -0.71 -0.52 | -0.26 0.64 -0.35 | 0.08 0.00 | -0.99 -0.96", "Si1 | 0.92 -2.29 0.46 | 0.16 0.27 0.09 | 0.04 0.00 | 2.89 2.16", "Si2 | 0.92 -0.34 -2.36 | -0.05 0.08 -0.10 | 0.03 0.00 | 2.91 2.99", "C1 | -0.58 2.48 -0.25 | -0.03 0.00 -0.01 | 0.01 0.00 | -2.60 -2.62", "C2 | -0.59 0.59 2.44 | 0.01 -0.02 0.01 | 0.01 0.00 | -2.60 -2.59", "C3 | -2.22 -0.36 -0.25 | -0.04 0.01 -0.01 | 0.00 0.00 | -2.60 -2.62", "Si3 | 2.65 0.73 0.53 | -0.15 -0.29 0.02 | 0.36 0.00 | 2.33 2.15", "C4 | -0.63 -3.00 -0.21 | 0.09 0.13 0.02 | 0.00 0.00 | -2.87 -2.79", "C5 | 0.93 1.46 -2.70 | -0.01 0.07 -0.12 | 0.01 0.00 | -2.86 -2.88", "C6 | 2.49 2.42 -0.20 | -0.06 -0.17 0.01 | 0.04 0.00 | -2.87 -2.79", "Si4 | 0.93 1.48 -4.63 | 0.00 0.04 -0.06 | 0.00 0.00 | 2.85 2.87"]}, "curves_in_HSE06": {"columns": "x | Q in u½Å | the cell's energy in eV above its own minimum, of F_C–Ga_Si(+1) | of F_C–Ga_Si(0). Brackets mark a point that the curve leaves out, as one charge's electrons are changing their state there or before it, and a dash one that wasn't obtained.", "points": ["-0.78 | -3.59 | 2.649 | 3.228", "-0.62 | -2.84 | 1.445 | 2.087", "-0.44 | -2.04 | 0.636 | 1.336", "-0.30 | -1.39 | 0.259 | 0.990", "0.00 | 0.00 | 0.000 | 0.697", "0.14 | 0.66 | 0.035 | 0.641", "0.29 | 1.31 | 0.113 | 0.568", "0.43 | 1.97 | 0.212 | 0.455", "0.57 | 2.63 | 0.335 | 0.309", "0.71 | 3.29 | 0.505 | 0.159", "0.86 | 3.94 | 0.749 | 0.045", "1.00 | 4.60 | 1.078 | 0.000", "1.26 | 5.79 | (1.851) | 0.182", "1.46 | 6.72 | (2.408) | 0.623", "1.67 | 7.70 | – | 1.424", "1.89 | 8.68 | – | 2.633"]}, "host_crystal": {"primitive_cell_Å": ["3.0779 0.0000 0.0000", "-1.5390 2.6655 0.0000", "0.0000 0.0000 10.0772"], "supercell_matrix": [[0, 4, 0], [2, -1, -1], [-5, -2, 0]], "nearest_image_Å": 12.3, "means_over_directions_in_r²SCAN": {"optical_permittivity": 6.64, "static_permittivity": 10.0, "mean_longitudinal_optical_phonon_meV": 121}, "masses_of_one_band_and_valley_in_HSE06": {"electron": {"density_of_states": 0.35, "harmonic_mean": 0.34}, "hole": {"density_of_states": 1.6, "harmonic_mean": 0.68}}}, "notes_on_the_results": {"notes_with_values_in_HSE06_unless_they_name_another_method": ["F_C–Ga_Si(+1) is never the lowest charge (a negative U), by at least 0.05 eV: +2 and 0 are equal at 1.61 eV from the valence band's edge.", "In HSE06, DD-r²SCAN, HISS and r²SCAN the level stops moving along the line before it reaches the conduction band. An excited state, which an extended curve may follow, or other motions could still take it there, so this doesn't show that electrons are captured slowly.", "In HSE06, DD-r²SCAN, HISS and r²SCAN an atom moves by over 0.6 Å, so one straight vibration describes the change only roughly."]}, "run_times": ["HSE06 relaxation and search for lower electronic states in our DFT code, 3 runs (160 atoms): 26 to 43 s each on one H100.", "HSE06 in our DFT code: both charges' relaxations, the points of both curves, and the searches for lower electronic states (160 atoms): 231 s on one H100.", "HSE06 relaxation of the perfect supercell, and band edges in the primitive cell, in our DFT code (160 atoms): 17 s on one H200.", "HSE06 electron–phonon couplings with the band edges in our DFT code (160 atoms): 156 s on one H100.", "DD-r²SCAN in our DFT code: both charges' relaxations, the points of both curves, and the searches for lower electronic states (160 atoms): 361 s on one H100.", "DD-r²SCAN relaxation of the perfect supercell, and band edges in the primitive cell, in our DFT code (160 atoms): 17 s on one H200.", "HISS in our DFT code: both charges' relaxations, the points of both curves, and the searches for lower electronic states (160 atoms): 317 s on one H100.", "HISS relaxation of the perfect supercell, and band edges in the primitive cell, in our DFT code (160 atoms): 24 s on one H200.", "r²SCAN in our DFT code: both charges' relaxations, the points of both curves, and the searches for lower electronic states (160 atoms): 1,704 s on 32 vCPUs (AMD EPYC 9755).", "r²SCAN relaxation of the perfect supercell, and band edges in the primitive cell, in our DFT code (160 atoms): 28 s on 32 vCPUs (AMD EPYC)."]}